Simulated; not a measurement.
{"formula": "ZrTa5Nb6", "space_group": "Immm", "property": "optical response and colour of a metal", "method": {"name": "r²SCAN", "program": "dft", "known_error": "In our tests on 21 metals, its reflectance near 633 nm missed the measured one by 4 percentage points in the median, but by 19 to 28 in copper, TiN and AuAl₂, and in an earlier test by 38 in VN."}, "notes": ["The spectrum is that of independent particles, without local fields or spin–orbit coupling. The free electrons' damping isn't calculated, but taken as 0.1 eV. The transitions between bands are smeared by 0.1 eV, and their lifetimes, which would smooth peaks and dips, are left out.", "A reflectance is a flat surface's at normal incidence, and the colour is that of its mirror reflection in daylight. They and ε are means over polarisations. The film is free-standing and has that mean ε, and the sunlight is AM1.5G. The sphere is far smaller than the wavelength, and a value for a range is a mean over photon energy. The dip is the lowest clear local minimum from 390 to 750 nm, and its place is only rough.", "The lowest plasmon is taken as the first energy at which ε₁ rises through zero with an ε₂ under 2, or under 5 if that zero is sharp. The strongest peak of energy loss can lie far higher. Over 8 eV ε₁ often grazes zero, so the plasmon can be many eV wide, and another zero could have counted. Its energy hasn't been tested against measurement."], "values": {"unscreened_plasma_energy_of_free_electrons_eV": 6.76, "least_unscreened_plasma_energy_over_polarisations_eV": 6.04, "polarisation_of_plasmon_and_onset": "along b", "lowest_plasmon_eV": 13.6, "interband_onset_eV": null, "reflectance_percent": {"450 nm": 48, "550 nm": 43, "633 nm": 56, "650 nm": 60}, "permittivity_at_633_nm": {"ε1": -5.1, "ε2": 9.8}, "dip_in_reflectance": {"wavelength_nm": 550, "reflectance_percent": 43}, "interband_ε2": {"0.5 eV": 76, "0.75 eV": 23, "1 eV": 15, "1.25 eV": 14, "1.5 eV": 12, "2 eV": 9.4, "3 eV": 18, "5 eV": 19}, "plasmonic_quality_−ε1/ε2_at_633_nm": 0.52, "colour_CIELAB": {"L*": 73, "a*": 8, "b*": -3, "C*": 9}, "sunlight_absorbed_by_an_opaque_piece_percent": 31, "daylight_through_a_10_nm_film_percent": 36, "width_of_hyperbolic_range_eV": 0.0, "absorption_of_a_small_sphere_in_water_um2_per_um3": {"400 to 700 nm": 17, "700 to 1350 nm": 3.6}, "mean_interband_ε2_from_800_to_2500_nm": 21}, "structure": {"cell": {"a": 4.708, "b": 6.67, "c": 14.054}, "sites": [["Zr", "2a", 0, 0, 0], ["Ta", "2d", 0.5, 0, 0.5], ["Ta", "4i", 0, 0, 0.3329], ["Ta", "4j", 0.5, 0, 0.1668], ["Nb", "4h", 0, 0.2393, 0.5], ["Nb", "8l", 0, 0.2542, 0.1705]], "relaxed_in": "r²SCAN", "starting_structure": "a calculated one from the Alexandria database"}, "ground_state": {"method": "r²SCAN", "program": "dft", "energy_above_hull_meV_per_atom": 43, "magnetic_order": "none"}, "notes_on_the_results": {"notes": ["The free electrons' plasma energy is 6.76 eV (6.0 along a, 7.4 along b and 6.7 along c). The plasmon is given for light polarised along b, where the crystal conducts best. That polarisation's ε₁ first rises through zero at 2.15 eV, but with an ε₂ of 11 that is too damped to count as a plasmon. The lowest zero that is sharp, or has little loss, is the plasmon at 13.60 eV.", "Up to 8 eV, the mean ε₂ of the transitions between bands has local peaks of 18 at 3.0 eV and 22 at 4.8 eV. For light polarised along b, the ε₂ of the transitions between bands is already over 1 at 0.3 eV, the lowest energy that is looked at, so no onset is given. A clear window, in which it stays under 1 just above the plasmon, is looked for only where the plasmon lies under 5 eV.", "At 633 nm, depending on the polarisation, it reflects 58% along a, 54% along b and 55% along c, a contrast of 4 points.", "Between 0.5 and 5 eV, a small sphere of it in water absorbs with its most prominent peak at 2.02 eV, where its cross-section for each volume is 22 μm² per μm³ and ε is −4.0 + 9.4i for the polarisation that absorbs most. By 5 eV that cross-section has risen further, to 28. The sphere's plasmon needs ε₁ near −3.5 and a small ε₂.", "From 3.26 eV to 3.69 eV, ε₁ is negative for one polarisation and positive for another. But to count as hyperbolic it has to be larger in size than ε₂ in both, and no such range is 0.05 eV wide. Within that stretch it comes nearest at 3.64 eV, where ε is −0.20 + 14i along a, 0.19 + 14i along b and −0.10 + 14i along c."]}, "run_times": {"this_property": ["r²SCAN single point with independent-particle optics (12 atoms, 243 k-points, 208 bands, k·p interpolation between the k-points): 3.1 min on 4 vCPUs (AMD EPYC)."]}}